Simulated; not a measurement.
{"formula": "YB6", "space_group": "Pm-3m", "property": "the elastic constants, and the bulk, shear and Young's moduli", "method": {"name": "small strains, starting from the crystal as relaxed in MS2", "program": "VASP 6.6.1", "run_in": "MS2", "as_run": ["VASP strained the relaxed crystal, in MS2."], "in_general": "The cell is strained slightly along each independent direction, its atoms are relaxed, and the elastic constants are read from the stresses, in the ground state's own method and magnetic order. The moduli are Hill's means for a dense polycrystal at 0 K. They say how a perfect crystal gives at first, and nothing of when it yields or breaks. Our DFT code, VASP or ABINIT gives the forces and stresses, and our own scripts fit the constants to them. Outside our DFT code they also relax the atoms, and they correct VASP's stress for its cutoff."}, "notes": ["VASP strained the relaxed crystal, in MS2."], "caution": "Some of these results are doubtful; see the notes after them.", "structure": {"cell": {"a": 4.082}, "sites": [["Y", "1a", 0, 0, 0], ["B", "6f", 0.1991, 0.5, 0.5]], "relaxed_in": "MS2", "starting_structure": "a calculated one from the Materials Project"}, "values": {"bulk_modulus_in_GPa": 181, "shear_modulus_in_GPa": 84, "Young's_modulus_in_GPa": 218}, "notes_on_the_results": {"notes": ["Elastic constants in GPa (atoms relaxed under strains of about 2%): C₁₁ = 488, C₁₂ = 27.8, C₄₄ = 35.7.", "A polycrystal, by Hill's mean: bulk modulus 181 GPa, shear modulus 83.7 GPa, Young's modulus 218 GPa, Poisson's ratio 0.30. The crystal is so anisotropic that the mean is only a rough guide, since Reuss's and Voigt's bounds put the shear modulus between 53.9 and 113 GPa."]}, "run_times": {"this_calculation": ["The learned potential PET-OMat, finite-difference Hessian to precondition DFT's relaxation, 2 runs (7 atoms): 14 s each on 4 vCPUs (AMD EPYC).", "VASP, MS2 relaxation in a fixed cell for the elastic constants, 2 runs (7 atoms, 17×17×17 k-mesh, 3 steps): 6.3 to 7.0 min each on 16 vCPUs.", "Together these used 3.6 vCPU-hours."]}}